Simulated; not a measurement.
{"formula": "BaPdPtGa2", "space_group": "I-4m2", "property": "optical response and colour of a metal", "method": {"name": "r²SCAN", "program": "dft", "known_error": "In our tests on 21 metals, its reflectance near 633 nm missed the measured one by 4 percentage points in the median, but by 19 to 28 in copper, TiN and AuAl₂, and in an earlier test by 38 in VN."}, "notes": ["The spectrum is that of independent particles, without local fields or spin–orbit coupling. The free electrons' damping isn't calculated, but taken as 0.1 eV. The transitions between bands are smeared by 0.1 eV, and their lifetimes, which would smooth peaks and dips, are left out.", "A reflectance is a flat surface's at normal incidence, and the colour is that of its mirror reflection in daylight. They and ε are means over polarisations. The film is free-standing and has that mean ε, and the sunlight is AM1.5G. The sphere is far smaller than the wavelength, and a value for a range is a mean over photon energy. The dip is the lowest clear local minimum from 390 to 750 nm, and its place is only rough.", "The lowest plasmon is taken as the first energy at which ε₁ rises through zero with an ε₂ under 2, or under 5 if that zero is sharp. The strongest peak of energy loss can lie far higher. Over 8 eV ε₁ often grazes zero, so the plasmon can be many eV wide, and another zero could have counted. Its energy hasn't been tested against measurement."], "values": {"unscreened_plasma_energy_of_free_electrons_eV": 5.01, "least_unscreened_plasma_energy_over_polarisations_eV": 4.37, "polarisation_of_plasmon_and_onset": "across c", "lowest_plasmon_eV": 11.62, "interband_onset_eV": null, "reflectance_percent": {"450 nm": 32, "550 nm": 59, "633 nm": 63, "650 nm": 64}, "permittivity_at_633_nm": {"ε1": -7.3, "ε2": 9.1}, "dip_in_reflectance": {"wavelength_nm": 440, "reflectance_percent": 32}, "interband_ε2": {"0.5 eV": 67, "0.75 eV": 39, "1 eV": 24, "1.25 eV": 19, "1.5 eV": 21, "2 eV": 8.7, "3 eV": 8.6, "5 eV": 5.3}, "plasmonic_quality_−ε1/ε2_at_633_nm": 0.81, "colour_CIELAB": {"L*": 80, "a*": -4, "b*": 24, "C*": 24}, "sunlight_absorbed_by_an_opaque_piece_percent": 36, "daylight_through_a_10_nm_film_percent": 46, "width_of_hyperbolic_range_eV": 0.0, "absorption_of_a_small_sphere_in_water_um2_per_um3": {"400 to 700 nm": 31, "700 to 1350 nm": 5.3}, "mean_interband_ε2_from_800_to_2500_nm": 30}, "structure": {"cell": {"a": 4.429, "c": 11.175}, "sites": [["Ba", "2a", 0, 0, 0], ["Pd", "2c", 0, 0.5, 0.25], ["Pt", "2d", 0, 0.5, 0.75], ["Ga", "4e", 0, 0, 0.356]], "relaxed_in": "r²SCAN", "starting_structure": "a calculated one from the Alexandria database"}, "ground_state": {"method": "r²SCAN", "program": "dft", "energy_above_hull_meV_per_atom": 47, "magnetic_order": "none"}, "notes_on_the_results": {"notes": ["The free electrons' plasma energy is 5.01 eV (5.3 across c and 4.4 along c). The plasmon is given for light polarised across c, where the crystal conducts best. That polarisation's ε₁ first rises through zero at 2.67 eV, but with an ε₂ of 7.9 that is too damped to count as a plasmon. The lowest zero that is sharp, or has little loss, is the plasmon at 11.62 eV. By axis, the lowest plasmons are: none under 8 eV (a zero at 2.67 eV is too damped) across c and 2.73 eV along c.", "Up to 8 eV, the mean ε₂ of the transitions between bands has a local peak of 8.6 at 3.0 eV. For light polarised across c, the ε₂ of the transitions between bands is already over 1 at 0.3 eV, the lowest energy that is looked at, so no onset is given. A clear window, in which it stays under 1 just above the plasmon, is looked for only where the plasmon lies under 5 eV.", "At 633 nm, depending on the polarisation, it reflects 60% across c and 68% along c, a contrast of 8 points.", "Between 0.5 and 5 eV, a small sphere of it in water absorbs with its most prominent peak at 2.48 eV, where its cross-section for each volume is 59 μm² per μm³ and ε is −3.1 + 2.5i for the polarisation that absorbs most. The sphere's plasmon needs ε₁ near −3.5 and a small ε₂.", "From 2.92 eV to 4.84 eV, ε₁ is negative for one polarisation and positive for another, and that is the widest of several such stretches. But to count as hyperbolic it has to be larger in size than ε₂ in both, and no such range is 0.05 eV wide. Within that stretch it comes nearest at 3.36 eV, where ε is −3.5 + 7.2i across c and 4.1 + 3.8i along c."]}, "run_times": {"this_property": ["r²SCAN single point with independent-particle optics (5 atoms, 576 k-points, 85 bands, k·p interpolation between the k-points): 1.7 min on 4 vCPUs (Intel Xeon)."]}}